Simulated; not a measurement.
{"formula": "Bi12TiO20", "space_group": "I23", "property": "surface energy and band edges", "of": {"face": "(2 1 1)", "terminations": ["O (out of BiO), with Bi3O at 0.72 Å beneath it as cut", "O, with Bi at 0.20 Å, Bi (out of BiO) at 0.63 Å and BiO2 at 1.21 Å beneath it as cut"]}, "method": {"name": "r²SCAN on a slab", "program": "dft"}, "notes": ["The cut isn't flat, but goes round some atoms.", "The cut breaks 11.7 Bi–O (2.22 to 2.63 Å) bonds per nm², for the two new faces together.", "The slab's two sides differ, so its energy and stress are their means, and any pair of numbers is in the order of the terminations.", "The slab is bare and stoichiometric. A learned potential (PET-OMat) chose its cut.", "The values leave out spin–orbit coupling.", "The remaining notes are on the crystal's structure and ground state.", "With spin–orbit coupling a gap in r²SCAN is usually too narrow, so it needn't be nearer the real one than the gap without."], "caution": "Some of these results are doubtful; see the notes after them.", "values": {"mean_surface_energy_J_per_m2": null, "ionisation_energy_eV": null, "electron_affinity_eV": null}, "structure": {"cell": {"a": 10.216}, "sites": [["Bi", "24f", 0.0159, 0.1769, 0.3189], ["Ti", "2a", 0, 0, 0], ["O", "8c", 0.1932, 0.1932, 0.1932], ["O", "8c", 0.3967, 0.3967, 0.3967], ["O", "24f", 0.0125, 0.3667, 0.7479]], "relaxed_in": "r²SCAN", "starting_structure": "a calculated one from the Materials Project", "slab": {"atoms": 165, "thickness_A": 20.9, "surface_cell": {"a": 8.85, "b": 14.45, "gamma": 90.0}}}, "ground_state": {"method": "r²SCAN", "program": "dft", "energy_above_hull_meV_per_atom": 0, "magnetic_order": "none"}, "notes_on_the_results": {"notes": ["As cut, the slab has an electric field inside, from a polar cut or from charge that passes between its sides, and it wasn't relaxed. Another termination of this face needn't have one. Such a field tilts a slab's levels, and makes its energy depend on its thickness. So its figures are unreliable, and none is given as a value.", "The remaining notes are on the crystal's structure and ground state.", "The ground state's band edges weren't searched for again with spin–orbit coupling, so its gap with that may be too wide.", "Without spin–orbit coupling, a wide gap in r²SCAN of an oxide of Bi is typically within about 10% of the measured edge of absorption."], "on_the_method": {"known_error": "None applies, since it gives no value."}}, "run_times": {"this_property": ["The learned potential PET-OMat, first guess at the structure, which DFT may not use (33 atoms): 10 s on 4 vCPUs (AMD EPYC).", "The learned potential PET-OMat, screening and relaxations of candidate slabs, 6 runs: from 9 s (at most 128 atoms) to 8.4 min (at most 200 atoms, 5 faces) on 16 vCPUs, summing to 20 min.", "r²SCAN relaxation in a fixed cell, 6 runs (cell with vacuum): from 32 s (66 atoms, 4 k-points, 7 steps) to 2.9 min (198 atoms, 2 k-points, 8 steps) on 16 vCPUs, summing to 9.7 min.", "r²SCAN single point, 18 runs: from 17 s (66 atoms, 4 k-points, cell with vacuum) to 16 min (165 atoms, 28 k-points, cell with vacuum) on 16 vCPUs, summing to 66 min.", "r²SCAN single point, 4 runs (33 atoms): from 32 s (32 k-points) to 63 s (36 k-points) on 4 vCPUs (AMD EPYC), summing to 3.3 min.", "r²SCAN single point with band energies, 3 runs (cell with vacuum): from 2.0 min (99 atoms, 4 k-points, bands at 14 k-points) to 15 min (198 atoms, 4 k-points, bands at 10 k-points) on 16 vCPUs, summing to 19 min.", "r²SCAN single point with band energies (33 atoms, 3×3×3 k-mesh, bands at 1 k-point): 19 s on 4 vCPUs (AMD EPYC).", "HSE06 single point with band energies (33 atoms, 3×3×3 k-mesh, bands at 2 k-points): 1.7 min on 16 vCPUs (AMD EPYC).", "HSE06 single point (132 atoms, 2 k-points, cell with vacuum): 2.5 h on 32 vCPUs (Intel Xeon).", "HSE06 single point, 2 runs (66 atoms, 4 k-points, cell with vacuum): 36 to 61 min each on 16 vCPUs (AMD EPYC).", "Together these used 136 vCPU-hours.", "These runs were for 6 cuts of its faces together."]}}